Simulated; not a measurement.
{"formula": "ZnCr2Se4", "space_group": "Fd-3m", "property": "relaxed structure and ground state", "method": {"name": "r²SCAN", "program": "VASP 6.6.1", "in_general": "The crystal is relaxed with density functional theory in VASP, a plane-wave PAW code, using r²SCAN, a meta-GGA functional, with spin. DFT starts from a learned potential's guess (PET-MAD or PET-OMat) where that lies near the starting structure, and from the starting structure too where the guess goes far. A few collinear magnetic orders are tried wherever a moment survives, and the relaxation keeps the starting symmetry unless such an order lowers it. All this is at 0 K, for perfectly ordered crystals, without zero-point energy, spin–orbit coupling, a Hubbard U or long-range dispersion forces. VASP gives the energies, forces and stresses, and our own optimiser moves the atoms and the cell, with the stress corrected for the finite cutoff."}, "structure": {"origin_choice": 2, "cell": {"a": 10.532}, "sites": [["Zn", "8a", 0.125, 0.125, 0.125], ["Cr", "16d", 0.5, 0.5, 0.5], ["Se", "32e", 0.2594, 0.2594, 0.2594]], "relaxed_in": "r²SCAN", "starting_structure": "a calculated one from the Materials Project", "before_relaxation": {"space_group": "Fd-3m", "origin_choice": 2, "cell": {"a": 10.542}, "sites": [["Zn", "8a", 0.125, 0.125, 0.125], ["Cr", "16d", 0.5, 0.5, 0.5], ["Se", "32e", 0.2596, 0.2596, 0.2596]]}}, "values": {"volume_Å3_per_atom": 20.86, "density_g_per_cm3": 5.52, "formation_energy_eV_per_atom": -0.873, "cohesive_energy_eV_per_atom": 3.52, "band_gap_eV": 0.68, "least_direct_gap_eV": 0.77, "magnetic_order": "ferromagnetic", "net_spin_moment_μB_per_formula_unit": 6.0, "largest_atomic_spin_moment_μB": 2.91}, "notes_on_the_results": {"notes": ["Relaxed ZnCr₂Se₄: space group Fd-3m, 14 atoms in the primitive cell, 20.86 Å³ per atom, 5.52 g/cm³", "Neighbours: Zn has 4 Se at 2.45 Å [ZnSe₄ tetrahedron]. Cr has 6 Se at 2.54 Å [CrSe₆ octahedron, angles 85 to 95°]. Se has 1 Zn at 2.45 Å and 3 Cr at 2.54 Å. The shortest Cr–Cr distance is 3.72 Å.", "Formation energy: −0.873 eV per atom, from hcp Zn (space group P6_3/mmc), antiferromagnetic bcc Cr (space group Im-3m) and trigonal Se (space group P3_121).", "Magnetism: ferromagnetic, with a net moment of 6.00 μB per formula unit (μ₀M = 0.479 T). The moments within atomic spheres, whose radii are about 0.4 of each atom's shortest bond and so grow with it, are Cr 2.91, Se −0.08 μB.", "This is the lowest state found from six collinear starts. On the structure relaxed from parallel spins, rougher runs with fewer k-points give the states these energies in meV per Cr, by the share of Cr–Cr pairs that are opposed: parallel, 0; 1/4 at 3.72 Å and half at 6.45 Å, +9.5; 1/3 at 3.72 Å and 2/3 at 6.45 Å, +11.7; 2/3 at 3.72 Å and 1/3 at 6.45 Å, +32. With each relaxed and with the full k-points, the best other state lies 8.3 meV per Cr higher. The gap depends on that small lead: on the k-points of the final runs in r²SCAN, the opposed order at +8.3 meV per Cr has a gap about 0.4 eV wider than this one's. The list leaves out further states, from +41 up.", "Band gap (r²SCAN): 0.68 eV, from the top of the valence bands at Γ in the majority spin to the bottom of the conduction bands at Γ in the other. The least direct gap within one spin is 0.77 eV, at Γ."]}, "run_times": {"this_calculation": ["VASP, r²SCAN single point, 6 runs (14 atoms): from 2.1 min (16 k-points, spin-polarised, light settings) to 7.1 min (4×4×4 k-mesh, spin-polarised) on 4 vCPUs, summing to 26 min.", "VASP, r²SCAN single point, 4 runs (28 atoms, 32 k-points, spin-polarised): from 12 min (light settings) to 21 min on 16 vCPUs (AMD EPYC), summing to 59 min.", "The learned potential PET-OMat, finite-difference Hessian to precondition DFT's relaxation, 2 runs: 7 s (14 atoms) and 10 s (28 atoms) on 4 vCPUs.", "VASP, r²SCAN relaxation, 2 runs (spin-polarised): 6.5 min (14 atoms, 4×4×4 k-mesh, 3 steps) and 35 min (28 atoms, 16 k-points, 4 steps) on 16 vCPUs (AMD EPYC).", "VASP, r²SCAN single point with band energies (14 atoms, 4×4×4 k-mesh, bands at 34 k-points, spin-polarised): 8.8 min on 16 vCPUs (AMD EPYC).", "Together these used 31 vCPU-hours."]}}